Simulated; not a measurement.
{"formula": "ScIr3Si7", "space_group": "R-3c", "property": "surface energy and work function", "of": {"face": "(0 0 0 1)", "terminations": ["Sc, with 3 Si at 0.58 Å beneath it as cut", "3 Si, with Ir3Si at 1.08 Å beneath it as cut"]}, "method": {"name": "r²SCAN on a slab", "program": "dft", "known_error": "In our r²SCAN tests, work functions were 0.2 eV too low on average and up to 0.7 (37 faces of 16 crystals), and five elements' mean surface energies within 21% of measurement; compounds' are untested."}, "notes": ["The surface stress is rough: in our test on one face of a metal, it went from 0.8 to 1.9 N/m with the mesh and the thickness.", "The slab's two sides differ, so its energy and stress are their means, and any pair of numbers is in the order of the terminations.", "The slab is bare and stoichiometric. A learned potential (PET-OMat) chose its cut and starting positions, from which r²SCAN relaxed it, with its middle held. A reconstruction may have been missed, and no other thickness was tried.", "The values leave out spin–orbit coupling."], "structure": {"cell": {"a": 7.522, "c": 19.907}, "sites": [["Sc", "6b", 0, 0, 0], ["Ir", "18e", 0.3238, 0, 0.25], ["Si", "6a", 0, 0, 0.25], ["Si", "36f", 0.0119, 0.2011, 0.1376]], "relaxed_in": "r²SCAN", "starting_structure": "a measured one from the Crystallography Open Database", "slab": {"atoms": 44, "thickness_A": 13.3, "surface_cell": {"a": 7.52, "b": 7.52, "gamma": 120.0}}}, "values": {"mean_surface_energy_J_per_m2": 1.82, "work_function_eV": [3.98, 5.11], "mean_tensile_surface_stress_averaged_over_directions_N_per_m": 0.9, "outer_atoms_move_out_from_slab_middle_A": [{"Sc": -0.37}, {"Si": -0.15}]}, "ground_state": {"method": "r²SCAN", "program": "dft", "energy_above_hull_meV_per_atom": 0, "magnetic_order": "none"}, "notes_on_the_results": {"notes": ["The cut breaks 12.2 Ir–Si (2.44 Å), 12.2 Sc–Si (3.11 to 3.16 Å) and 6.1 Sc–Ir (3.04 Å) bonds per nm², for the two new faces together.", "Another cut of this face gives 1.78 J/m²."]}, "run_times": {"this_property": ["The learned potential PET-OMat, first guess at the structure, which DFT may not use (22 atoms): 9 s on 4 vCPUs (AMD EPYC).", "The learned potential PET-OMat, screening and relaxations of candidate slabs, 3 runs (at most 112 atoms): from 2.1 min (1 face) to 7.0 min (14 faces) on 16 vCPUs, summing to 11 min.", "r²SCAN relaxation in a fixed cell, 6 runs (cell with vacuum): from 33 s (44 atoms, 25 k-points, 5 steps) to 6.4 min (88 atoms, 15 k-points, 12 steps) on 16 vCPUs, summing to 19 min.", "r²SCAN single point, 11 runs: from 35 s (44 atoms, 64 k-points, cell with vacuum) to 4.2 min (88 atoms, 35 k-points, cell with vacuum) on 16 vCPUs (AMD EPYC), summing to 24 min.", "Together these used 14 vCPU-hours.", "These runs were for 6 cuts of its faces together."]}}